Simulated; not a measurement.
{"formula": "(C6H18N2)Cl2", "space_group": "P-1", "property": "band gap", "method": {"name": "HSE06, without phonons or spin–orbit coupling, but for the values that name the coupling", "program": "dft", "known_error": "In our tests on crystals of molecules or rare-gas atoms, HSE06's gap was 2 to 4.6 eV narrower than our G₀W₀'s and 3.8 narrower than one measured band gap, though 0.3 above one edge of absorption."}, "notes": ["Coordinates of k are in the reciprocal axes of the conventional cell."], "caution": "The crystal's structure or ground state is in some doubt; see the notes after the results.", "structure": {"cell": {"a": 5.372, "b": 6.463, "c": 7.212, "alpha": 80.19, "beta": 86.96, "gamma": 73.03}, "sites": [["C", "2i", -0.084, 0.2032, 0.1399], ["C", "2i", 0.02, 0.1134, 0.4811], ["C", "2i", 0.2306, 0.3483, 0.2665], ["H", "2i", 0.1689, 0.9324, 0.8453], ["H", "2i", 0.0103, 0.2215, 0.0033], ["H", "2i", 0.164, 0.1277, 0.5759], ["H", "2i", 0.0733, 0.495, 0.2832], ["H", "2i", 0.2324, 0.6451, 0.8427], ["H", "2i", 0.1619, 0.759, 0.5033], ["H", "2i", 0.2709, 0.021, 0.2612], ["H", "2i", 0.3759, 0.3157, 0.3755], ["H", "2i", 0.3167, 0.3658, 0.1268], ["N", "2i", 0.1185, 0.1604, 0.2859], ["Cl", "2i", 0.4528, 0.2498, 0.774]], "relaxed_in": "r²SCAN+rVV10", "starting_structure": "a measured one from the Crystallography Open Database"}, "values": {"band_gap_eV": 6.96, "gap_type": "indirect", "valence_top_at": "zone-boundary point k = (0.5, 0, 0.5)", "conduction_bottom_at": "zone-boundary point k = (0.5, 0.5, 0)", "least_direct_gap_eV": 7.06, "least_direct_gap_at": "zone-boundary point k = (0.5, 0.5, 0)", "band_gap_with_spin_orbit_eV": 6.96}, "ground_state": {"method": "r²SCAN+rVV10", "program": "dft", "energy_above_hull_meV_per_atom": 118, "band_gap_eV": 5.97, "magnetic_order": "none"}, "notes_on_the_results": {"notes": ["Spin–orbit coupling doesn't change the gap in r²SCAN on this structure, and so is taken not to change HSE06's.", "The remaining notes are on the crystal's structure and ground state.", "The crystal's relaxation moved far from the starting structure.", "Its volume ends 10% smaller and its cell's c ends 11% shorter than in the measured structure from which it began. The calculation leaves out thermal and zero-point expansion.", "Another structure of this formula, in space group P2_1/c, made of separate Cl and C₆H₁₈N₂ groups whose atoms are bonded differently, lies 58 meV per atom below the crystal."]}, "run_times": {"this_property": ["HSE06 single point with band energies (28 atoms, 24 k-points, bands at 7 k-points): 8 s on 16 vCPUs (AMD EPYC).", "r²SCAN single point, 2 runs (28 atoms): 3 s (48 k-points) and 6 s (168 k-points) on 16 vCPUs (AMD EPYC).", "r²SCAN single point with band energies, 3 runs (28 atoms, 48 k-points): from 4 s (bands at 156 k-points) to 7 s (bands at 15 k-points) on 16 vCPUs, summing to 15 s.", "r²SCAN+SOC single point with band energies (28 atoms, 48 k-points, with a search for the band edges over many further k-points): 16 s on 16 vCPUs (Intel Xeon).", "Together these used 13 vCPU-minutes.", "Of these, the runs added for a study of the band edges with spin–orbit coupling (methods run: r²SCAN, r²SCAN+SOC) used 11 vCPU-minutes.", "A calculation may also rest on runs that weren't added for it."]}}